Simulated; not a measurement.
{"formula": "CsOs2O6", "space_group": "Fd-3m", "property": "relaxed structure and ground state", "method": {"name": "r²SCAN+rVV10", "program": "dft", "spin_orbit_shift_from": {"band gap": "r²SCAN+rVV10+SOC", "formation energy": "r²SCAN+rVV10+SOC"}, "in_general": "The crystal is relaxed with density functional theory in a plane-wave PAW code, using r²SCAN+rVV10, with spin. That is r²SCAN, a meta-GGA functional, with the nonlocal rVV10 term for dispersion forces. DFT starts from a learned potential's guess (PET-MAD or PET-OMat) where that lies near the starting structure, and from the starting structure too where the guess goes far. A few collinear magnetic orders are tried wherever a moment survives, and the relaxation keeps the starting symmetry unless such an order lowers it. All this is at 0 K, for perfectly ordered crystals, without zero-point energy, spin–orbit coupling or a Hubbard U.", "caveats": ["The ground state's runs didn't search the filling of the open d or f shell, so a state of lower energy, perhaps with a gap, may have been missed."]}, "caution": "Some of these results are doubtful; see the notes after them.", "structure": {"origin_choice": 2, "cell": {"a": 10.122}, "sites": [["Cs", "8a", 0.125, 0.125, 0.125], ["Os", "16d", 0.5, 0.5, 0.5], ["O", "48f", 0.4349, 0.125, 0.125]], "relaxed_in": "r²SCAN+rVV10", "starting_structure": "a calculated one from the Materials Project", "before_relaxation": {"space_group": "Fd-3m", "origin_choice": 2, "cell": {"a": 10.191}, "sites": [["Cs", "8a", 0.125, 0.125, 0.125], ["Os", "16d", 0.5, 0.5, 0.5], ["O", "48f", 0.436, 0.125, 0.125]]}}, "values": {"volume_Å3_per_atom": 14.4, "density_g_per_cm3": 7.81, "formation_energy_eV_per_atom": -1.395, "cohesive_energy_eV_per_atom": 5.29, "band_gap_eV": 0.0, "formation_energy_with_spin_orbit_eV_per_atom": -1.404, "band_gap_with_spin_orbit_eV": 0.0, "magnetic_order": "antiferromagnetic", "net_spin_moment_μB_per_formula_unit": 0.0, "largest_atomic_spin_moment_μB": 0.64}, "notes_on_the_results": {"notes": ["Relaxed CsOs₂O₆: space group Fd-3m, 18 atoms in the primitive cell, 14.40 Å³ per atom, 7.81 g/cm³", "Neighbours: Cs has 18 O (6 at 3.14 and 12 at 3.63 Å). Os has 6 O at 1.91 Å [OsO₆ octahedron]. O has 2 Os at 1.91 Å (140° apart) and 3 Cs (1 at 3.14 and 2 at 3.63 Å). The shortest Os–Os distance is 3.58 Å.", "Formation energy: −1.395 eV per atom, from bcc Cs (space group Im-3m), hcp Os (space group P6_3/mmc) and O₂ molecules.", "Magnetism: antiferromagnetic, with no net moment. Spins are opposed in 2/3 of the Os–Os pairs at 3.58 Å. The spins form (210) layers 1.1 Å apart, two up and two down. The moments within atomic spheres, whose radii are about 0.4 of each atom's shortest bond and so grow with it, are Os ±0.64; O ±0.05 and 0.00 μB.", "This is the lowest state found from seven collinear starts. On the structure relaxed from parallel spins, rougher runs with fewer k-points give the states these energies in meV per Os, by the share of Os–Os pairs that are opposed: this order (2/3 at 3.58 Å and 1/3 at 6.20 Å), −19.0; 2/3 at 3.58 Å and 2/3 at 6.20 Å (0.8 μB on Os), −10.0; no moments, 0; 1/3 at 3.58 Å and 2/3 at 6.20 Å, +6.0. With each relaxed and with the full k-points, this state lies 52 meV per Os below the state without moments. The list leaves out further states, from +12.5 up.", "This order shifts atoms by up to 0.07 Å, which is averaged out in the structure above.", "Band gap (r²SCAN+rVV10): none, as the valence and conduction bands overlap, by at least 0.18 eV. The density of states at the Fermi level, averaged over about 0.1 eV, is 0.25 per eV per atom.", "Band gap in r²SCAN+rVV10, with spin–orbit coupling: none, as the valence and conduction bands overlap by at least 0.12 eV. Without it there is none, as they overlap by at least 0.18 eV. The two overlaps come from different k-points, so a change in them needn't all be the coupling's. The coupling raises the density of states at the Fermi level by 0.07 per eV per atom, to 0.32.", "Spin moments in μB with the coupling (and without it, on the same k-mesh), given without their signs, and started from the ground state's own along c: Os 0.57 (0.63). Orbital moments aren't counted.", "In r²SCAN+rVV10 the coupling lowers the formation energy by 0.009 eV per atom, to −1.404."]}, "run_times": {"this_calculation": ["r²SCAN+rVV10 single point, 7 runs: from 4 s (18 atoms, 4×4×4 k-mesh, light settings) to 25 s (18 atoms, 4×4×4 k-mesh, spin-polarised) on 4 vCPUs, summing to 1.9 min.", "r²SCAN+rVV10 single point, 4 runs (spin-polarised): from 8 s (18 atoms, 4×4×4 k-mesh, light settings) to 43 s (36 atoms, 245 k-points) on 16 vCPUs, summing to 74 s.", "r²SCAN+rVV10 relaxation, 6 runs: from 6 s (18 atoms, 6×6×6 k-mesh, 4 steps) to 48 s (36 atoms, 72 k-points, spin-polarised, 7 steps) on 16 vCPUs (AMD EPYC), summing to 2.0 min.", "r²SCAN+rVV10 single point with band energies, 3 runs (36 atoms, 245 k-points, spin-polarised): from 47 s (bands at 11 k-points) to 94 s (bands at 66 k-points) on 16 vCPUs (AMD EPYC), summing to 3.2 min.", "r²SCAN+rVV10 single point with density of states (36 atoms, 32 k-points, 256-point k-mesh for the density of states, spin-polarised): 37 s on 16 vCPUs (AMD EPYC).", "r²SCAN+rVV10+SOC single point with density of states (36 atoms, 32 k-points, 256-point k-mesh for the density of states): 16 min on 16 vCPUs (AMD EPYC).", "r²SCAN+rVV10+SOC single point with band energies (36 atoms, 32 k-points, bands at 12 k-points): 6.8 min on 16 vCPUs (AMD EPYC).", "Together these used 8.0 vCPU-hours."]}}